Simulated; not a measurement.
{"formula": "C7H13NO2S2", "space_group": "P2_1", "property": "band gap", "method": {"name": "HSE06, without phonons or spin–orbit coupling, but for the values that name the coupling", "program": "dft", "known_error": "In our tests on crystals of molecules or rare-gas atoms, HSE06's gap was 2 to 4.6 eV narrower than our G₀W₀'s and 3.8 narrower than one measured band gap, though 0.3 above one edge of absorption."}, "notes": ["HSE06's band edges were sought on its k-mesh, at points where the ground state's bands lie at or near their edges, and where its own levels pointed to a narrower gap. So a place that symmetry doesn't fix is usually taken from those bands, and is only rough.", "Coordinates of k are in the reciprocal axes of the conventional cell."], "values": {"band_gap_eV": 5.37, "gap_type": "indirect", "valence_top_at": "Γ", "conduction_bottom_at": "near k = (0.47, 0, −0.2)", "least_direct_gap_eV": 5.44, "least_direct_gap_at": "near k = (0.14, 0, 0.16)", "band_gap_with_spin_orbit_eV": 5.37}, "structure": {"cell": {"a": 6.39, "b": 8.511, "c": 8.345, "beta": 104.68}, "sites": [["C", "2a", 0.0216, 0, 0.368], ["C", "2a", 0.1975, 0.5863, 0.0781], ["C", "2a", 0.1827, 0.1074, 0.317], ["C", "2a", 0.2317, 0.958, 0.7036], ["C", "2a", 0.3927, 0.4832, 0.1562], ["C", "2a", 0.4319, 0.3834, 0.0146], ["C", "2a", 0.4396, 0.1783, 0.6329], ["H", "2a", 0.0633, 0.876, 0.3605], ["H", "2a", 0.0611, 0.5095, 0.0242], ["H", "2a", 0.1406, 0.518, 0.7133], ["H", "2a", 0.1493, 0.6618, 0.1677], ["H", "2a", 0.134, 0.2303, 0.3206], ["H", "2a", 0.1898, 0.9099, 0.8124], ["H", "2a", 0.1925, 0.0803, 0.1914], ["H", "2a", 0.2305, 0.6606, 0.9808], ["H", "2a", 0.2865, 0.8619, 0.6364], ["H", "2a", 0.3037, 0.2597, 0.6016], ["H", "2a", 0.3515, 0.4046, 0.2479], ["H", "2a", 0.3453, 0.1877, 0.8969], ["H", "2a", 0.4161, 0.7482, 0.3192], ["O", "2a", 0.3044, 0.2597, 0.9855], ["O", "2a", 0.4403, 0.9192, 0.0657], ["N", "2a", 0.4094, 0.0725, 0.7636], ["S", "2a", -0.0155, 0.0349, 0.5737], ["S", "2a", 0.4602, 0.0886, 0.4386]], "relaxed_in": "r²SCAN+rVV10", "starting_structure": "a measured one from the Crystallography Open Database"}, "ground_state": {"method": "r²SCAN+rVV10", "program": "dft", "energy_above_hull_meV_per_atom": 150, "band_gap_eV": 4.32, "magnetic_order": "none"}, "notes_on_the_results": {"notes": ["Spin–orbit coupling doesn't change the gap in r²SCAN on this structure, and so is taken not to change HSE06's.", "The remaining notes are on the crystal's structure and ground state.", "Its volume ends 5% smaller than in the measured structure from which it began. The calculation leaves out thermal and zero-point expansion."]}, "run_times": {"this_property": ["HSE06 single point with band energies (50 atoms, 12 k-points, bands at 9 k-points): 24 s on 16 vCPUs (AMD EPYC).", "r²SCAN single point, 2 runs (50 atoms): 10 s (24 k-points) and 17 s (90 k-points) on 16 vCPUs (AMD EPYC).", "r²SCAN single point with band energies, 3 runs (50 atoms, 24 k-points): from 12 s (bands at 10 k-points) to 23 s (bands at 71 k-points) on 16 vCPUs (AMD EPYC), summing to 55 s.", "r²SCAN+SOC single point with band energies (50 atoms, 24 k-points, with a search for the band edges over many further k-points): 88 s on 16 vCPUs (AMD EPYC).", "Together these used 52 vCPU-minutes.", "Of these, the runs added for a study of the band edges with spin–orbit coupling (methods run: r²SCAN, r²SCAN+SOC) used 45 vCPU-minutes.", "A calculation may also rest on runs that weren't added for it."]}}